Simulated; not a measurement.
{"formula": "Rb2AgYF6", "space_group": "P2_1/c", "property": "orbital make-up of the electronic states", "method": {"name": "r²SCAN, with Löwdin's projections of the states", "program": "our DFT code", "known_error": "In our tests on 61 crystals, our DFT code and VASP agreed within 0.05 eV on a centre and 1 point on a share nine times in ten, but another choice of orbitals often changes a share by 10 to 60% of itself, and typically moves a centre by 0.1 eV, or by 0.3 for an early metal's d and 0.7 for a metal's p."}, "notes": ["Our DFT code projects the states on free atoms' orbitals, made orthogonal by Löwdin's method, and our own script averages over energy, so counts and shares are approximate.", "A shell's centre is the mean energy of the middle 80% of its filled states, over all its element's atoms, and its marks are the means around their 10% and 90% points. Its count includes its share of the bonds, so a formally empty shell has one too.", "What a shell has below the lowest energy that is counted, as in the 2s bands of N, O and F, is left out, so its count can be short.", "Energies are from the valence-band top, and states are counted down to −12 eV, or −17 for Rb 4p. A shell may have gaps between its marks, so its centre is a mean and needn't be a level. Weight in a distant band can pull a mark far out, and the centre too.", "The shares of the highest filled and the lowest empty state are means over any states that are degenerate with them. Those within 0.3 eV can differ, since a flatter band nearby can outweigh that state.", "The d shell of Y is wide enough to take in part of the neighbours' states, so its weight in the filled states can be too high.", "These states are calculated without spin–orbit coupling, which would split Rb 4p.", "The remaining notes are on the crystal's structure and ground state.", "r²SCAN puts Cu's and Ag's filled d levels too high, so such a compound's gap is typically 1 to 2 eV too narrow, and can close."], "caution": "Some of these results are doubtful; see the notes after them.", "values": {"filled_shells": {"Rb 4p": {"electrons_per_atom": 6.0, "centre_eV": -9.47, "lower_mark_eV": -9.6, "upper_mark_eV": -9.4}, "Ag 4d": {"electrons_per_atom": 10.0, "centre_eV": -0.65, "lower_mark_eV": -2.3, "upper_mark_eV": -0.1}, "Y 4d": {"electrons_per_atom": 1.0, "centre_eV": -4.15, "lower_mark_eV": -5.4, "upper_mark_eV": -3.4}, "F 2p": {"electrons_per_atom": 5.7, "centre_eV": -3.56, "lower_mark_eV": -4.4, "upper_mark_eV": -3.0}}, "shares_within_0.3_eV_of_the_valence_band_top_percent": {"Ag 4d": 83, "F 2p": 15, "Y 4d": 1, "the rest": 2}, "shares_within_0.3_eV_of_the_conduction_band_bottom_percent": {"F 2p": 4, "the rest": 96}, "shares_of_the_highest_filled_state_percent": {"Ag 4d": 80, "F 2p": 19, "the rest": 1}, "shares_of_the_lowest_empty_state_percent": {"F 2p": 2, "the rest": 98}}, "structure": {"cell": {"a": 6.391, "b": 6.427, "c": 11.026, "beta": 125.18}, "sites": [["Rb", "4e", 0.2419, 0.0332, 0.7491], ["Ag", "2a", 0, 0, 0], ["Y", "2d", 0.5, 0, 0.5], ["F", "4e", 0.1968, 0.199, 0.4664], ["F", "4e", 0.2658, 0.7301, 0.462], ["F", "4e", 0.3338, 0.02, 0.2649]], "relaxed_in": "r²SCAN", "starting_structure": "a calculated one from the Open Quantum Materials Database"}, "ground_state": {"method": "r²SCAN", "program": "our DFT code", "energy_above_hull_meV_per_atom": 39, "magnetic_order": "none"}, "notes_on_the_results": {"notes": ["The highest energy at which Rb 4p holds most of the states is −9.37 eV, and the next band begins 4.50 eV above that.", "The rest of the states lies in shells that aren't named, such as most elements' outer s, or in no orbital, as between the atoms. At the conduction-band bottom it is so large that the named shells are a poor description. Most metals' empty p shells aren't projected on, so their neighbours' counts and shares take in part of that weight."]}, "run_times": {"this_property": ["Our DFT code, r²SCAN single point with density of states (20 atoms, 48 k-points, 486-point k-mesh for the density of states): 66 s on 16 vCPUs (Intel Xeon)."]}}